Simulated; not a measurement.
{"formula": "Na3Y2TiTe6", "space_group": "C2/m", "property": "effective masses", "method": {"name": "r²SCAN+rVV10 without spin–orbit coupling or phonons, as the bare bands' conductivity masses, averaged over each edge's carriers at 300 K", "program": "The DFT code and BoltzTraP2 26.3.1", "known_error": "We have no test on magnets or on bands as narrow as its holes', whose masses depend strongly on the functional, and whose real carriers often hop as small polarons."}, "notes": ["A carrier's mass is the harmonic mean over directions.", "The distance to the next band is the least at one k-point, among the states within 0.1 eV of the edge.", "Spin–orbit coupling on its heavy atoms can change the masses markedly.", "The moments are held in their order, which a real crystal may have lost at 300 K. Another order, even of nearly the same energy, can halve or double a heavy mass.", "The remaining notes are on the crystal's structure and ground state.", "Without a U, the gap in r²SCAN+rVV10 of a compound with moments on an open d shell can be several times too narrow.", "r²SCAN+rVV10 can choose the wrong magnetic order, or give one to a crystal that really has none."], "caution": "Some of these results are doubtful; see the notes after them.", "structure": {"cell": {"a": 7.449, "b": 12.923, "c": 7.818, "beta": 108.38}, "sites": [["Na", "2a", 0, 0, 0], ["Na", "4g", 0, 0.3273, 0], ["Y", "4h", 0, 0.1679, 0.5], ["Ti", "2d", 0, 0.5, 0.5], ["Te", "4i", 0.2627, 0, 0.7262], ["Te", "8j", 0.2359, 0.3418, 0.7301]], "relaxed_in": "r²SCAN+rVV10", "starting_structure": "a calculated one from the Alexandria database"}, "values": {"electron_mass_mₑ": 1.7, "electron_masses_by_direction_mₑ": {"at 3° from a": 0.84, "along b": 2.2, "at 3° from the normal to the ab plane": 6.2}, "electron_density_of_states_mass_mₑ": 3.0, "effective_density_of_conduction_states_at_300_K_per_cm3": 1.3e+20, "distance_to_the_next_conduction_band_of_its_spin_eV": 0.0, "hole_mass_mₑ": 3.7, "hole_masses_by_direction_mₑ": {"along b": 1.6, "at 5° from a": 7.2, "at 5° from the normal to the ab plane": 16}, "hole_density_of_states_mass_mₑ": 5.7, "effective_density_of_valence_states_at_300_K_per_cm3": 3.4e+20, "distance_to_the_next_valence_band_of_its_spin_eV": 0.24}, "ground_state": {"method": "r²SCAN+rVV10", "program": "dft", "energy_above_hull_meV_per_atom": 22, "magnetic_order": "antiferromagnetic"}, "notes_on_the_results": {"notes": ["The gap of these bands, 0.59 eV, is well under HSE06's, 1.42, but HSE06 can overstate the gaps of such compounds, so either may be the nearer.", "The real crystal may be a metal, without these band edges.", "The magnetic cell is twice as large as the crystal's primitive cell. That folds the bands, so the next band can be the same one, brought from another wavevector.", "The remaining notes are on the crystal's structure and ground state.", "Against the structure on which the magnetic orders were first compared, the lowest one's relaxation shifts atoms by up to 0.05 Å."]}, "run_times": {"this_property": ["r²SCAN+rVV10 single point with band energies, 7 runs (24 atoms, 60 k-points, spin-polarised): from 89 s (bands at 28 k-points) to 6.0 min (bands at 320 k-points) on 16 vCPUs, summing to 23 min.", "BoltzTraP2, band interpolation and Boltzmann transport (24 atoms, 16 bands, 454 irreducible k-points): 11 s on 4 vCPUs (AMD EPYC).", "Together these used 6.2 vCPU-hours."]}}